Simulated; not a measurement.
{"formula": "OsGa2", "space_group": "Fddd", "property": "elastic stiffness", "method": {"name": "r²SCAN, from the stresses under strains of about 1% with the atoms relaxed, at 0 K", "program": "dft", "known_error": "In our tests of r²SCAN on semiconductors and insulators without moments, the bulk modulus was typically 6% from the measured one (167 crystals), and the shear modulus 4%, mostly too high (57)."}, "notes": ["The constants are the independent ones, in Voigt's notation, with x along a and y in the plane of a and b.", "The first three moduli are a polycrystal's, as Hill's means of Reuss's and Voigt's bounds, and they give the sound speeds and the Debye temperature. The hydrostatic bulk modulus is a single crystal's, in the limit of zero pressure. The minimum conductivity is Cahill's estimate of what vibrations alone would carry in the same solid fully disordered, at high temperature, and isn't the crystal's.", "An elastically stable crystal can still have unstable vibrations.", "The values leave out spin–orbit coupling.", "The remaining notes are on the crystal's structure and ground state.", "In an intermetallic compound, boride, carbide or silicide of a transition metal, the gap in r²SCAN can be too wide as well as too narrow."], "caution": "The crystal's structure or ground state is in some doubt; see the notes after the results.", "values": {"bulk_modulus_GPa": 202, "shear_modulus_GPa": 108, "young_modulus_GPa": 275, "poisson_ratio": 0.27, "elastically_stable": true, "elastic_constants_GPa": {"C11": 368, "C12": 96.5, "C13": 148, "C22": 291, "C23": 142, "C33": 420, "C44": 75.0, "C55": 132, "C66": 115}, "density_g_per_cm3": 12.9, "hydrostatic_bulk_modulus_GPa": 197, "bulk_modulus_bounds_GPa": [197, 206], "shear_modulus_bounds_GPa": [105, 110], "universal_anisotropy_index": 0.29, "bulk_over_shear_modulus": 1.87, "young_moduli_along_x_y_z_GPa": [307, 237, 320], "linear_compressibilities_along_x_y_z_per_TPa": [1.7, 2.4, 0.97], "longitudinal_sound_speed_km_per_s": 5.17, "transverse_sound_speed_km_per_s": 2.89, "mean_sound_speed_km_per_s": 3.22, "debye_temperature_K": 396, "minimum_lattice_thermal_conductivity_W_per_m_K": 1.0}, "structure": {"origin_choice": 2, "cell": {"a": 4.718, "b": 8.256, "c": 8.706}, "sites": [["Os", "8a", 0.125, 0.125, 0.125], ["Ga", "16f", 0.125, 0.4577, 0.125]], "relaxed_in": "r²SCAN", "starting_structure": "a calculated one from the Materials Project"}, "ground_state": {"method": "r²SCAN", "program": "dft", "energy_above_hull_meV_per_atom": 60, "magnetic_order": "none"}, "notes_on_the_results": {"notes": ["The remaining notes are on the crystal's structure and ground state.", "Learned potentials relaxed some other structures of this formula and put them higher, and DFT didn't calculate them, so one may still be lower."]}, "run_times": {"this_property": ["r²SCAN relaxation in a fixed cell for the elastic constants, 6 runs (6 atoms, 9×9×9 k-mesh, 4 steps): 7 to 14 s each on 16 vCPUs (AMD EPYC), summing to 68 s."]}}